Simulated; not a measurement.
{"formula": "InAs", "space_group": "F-43m", "property": "the optical frequencies, with the atoms that move in each", "method": {"name": "lattice dynamics at Γ, starting from the crystal as relaxed in r²SCANh", "program": "our DFT code", "run_in": "r²SCANh", "as_run": ["Our DFT code calculated the vibrations at Γ by perturbation theory in r²SCANh, for the relaxed crystal."], "in_general": "The harmonic frequencies at the zone centre of the primitive cell are calculated in the ground state's own method and magnetic order, for a metal or an insulator. They leave out the longitudinal shift, anharmonicity and the rest of the zone, so they can't show that a crystal is stable. Against 15 or more crystals' measurements, r²SCAN's and HSE06's highest frequency was typically 2 or 3% off, more if soft. Our DFT code gives the force constants, or VASP the forces on displaced atoms, from which our own scripts take them. The scripts impose the crystal's symmetry and the acoustic sum rule, and find the modes."}, "notes": ["Our DFT code calculated the vibrations at Γ by perturbation theory in r²SCANh, for the relaxed crystal."], "structure": {"cell": {"a": 6.091}, "sites": [["In", "4a", 0, 0, 0], ["As", "4c", 0.25, 0.25, 0.25]], "relaxed_in": "r²SCANh", "starting_structure": "a measured one from the Crystallography Open Database"}, "values": {"lowest_optical_vibration_at_Γ_in_cm⁻¹": 214, "highest_vibration_at_Γ_without_the_longitudinal_shift_in_cm⁻¹": 214}, "notes_on_the_results": {"notes": ["Optical vibrations at Γ in cm⁻¹: 214 (×3). Its kinetic energy is 61% As and 39% In. In a polar crystal these are the transverse frequencies.", "Each element's frequency in cm⁻¹, if one of its atoms moved in every primitive cell, all in step, with the other atoms held, as a root mean square over sites and directions: In 134 and As 166. The root mean square of all the frequencies at Γ, with the three acoustic ones as zero, is 151 cm⁻¹."]}, "run_times": {"this_calculation": ["Our DFT code, r²SCANh DFPT Γ-point phonons with their ground state (2 atoms, 9×9×9 k-mesh): 2.1 min on 32 vCPUs (Intel Xeon)."]}}